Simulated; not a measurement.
{"formula": "NaCmPo2", "space_group": "R-3m", "property": "refractive index and optical absorption", "method": {"name": "r²SCAN+rVV10 by independent particles, moved to HSE06's gap, without excitons, local fields, phonons or spin–orbit coupling", "program": "dft", "known_error": "In our test on PbTe, whose gap spin–orbit coupling nearly closes, this method falsely made it a solar cell of 28% efficiency."}, "notes": ["In a magnet one shift for all transitions is crude, and those within an ion's own shell, which colour many such crystals, are missing. With Cm and Po, spin–orbit coupling could lower the edge by anything from almost nothing to about 1.2 eV, and no value from this spectrum is corrected for that. If p, d or f levels of Cm and Po form a band edge, spin–orbit coupling mixes them, which can brighten a weak or forbidden transition, though not one that parity forbids, and can shrink the spread between polarisations. r²SCAN+rVV10 misplaces the f levels of Cm, so the transitions from or to them are unreliable.", "Spin–orbit coupling, which is left out, may change the gap and this spectrum.", "The onsets share the error of HSE06's gap. We have no test on such magnets, and in our tests on four magnetic dioxides of actinides HSE06 missed the measured gap by 0.3 eV on average.", "The remaining notes are on the crystal's structure and ground state.", "Nearly all the compounds of Cm and Po from which the hull is built are copies of like elements' compounds, so a missing competing phase is likelier than usual.", "The ground state's two gaps alone don't show whether spin–orbit coupling has inverted the bands.", "Without spin–orbit coupling, the gap in r²SCAN+rVV10 of a compound of Pb, Bi or Po can be far wider than the real one, as it is in PbTe and Bi₂Te₃.", "With spin–orbit coupling a gap in r²SCAN+rVV10 is usually too narrow, unless the bands are inverted, so it needn't be nearer the real one than the gap without.", "r²SCAN+rVV10 can choose the wrong magnetic order, or give one to a crystal that really has none."], "caution": "Some of these results are doubtful; see the notes after them.", "values": {"refractive_index_at_long_wavelengths": 2.9, "electronic_permittivity": 8.44, "refractive_index_at_589_nm": 3.56, "refractive_index_at_589_nm_by_polarisation": {"across c": 3.73, "along c": 3.21}, "birefringence_at_long_wavelengths": 0.264, "birefringence_at_589_nm": 0.604, "abbe_number": null, "onset_of_direct_absorption_at_1_per_μm_eV": 1.73, "onset_above_band_gap_eV": 0.13, "onset_of_direct_absorption_at_10_per_μm_eV": 2.38, "direct_absorption_at_589_nm_per_μm": 6.8, "efficiency_of_an_ideal_solar_cell_0.5_μm_thick_by_direct_absorption_percent": 26.6}, "structure": {"cell": {"a": 4.569, "c": 22.848}, "sites": [["Na", "3a", 0, 0, 0], ["Cm", "3b", 0, 0, 0.5], ["Po", "6c", 0, 0, 0.2474]], "relaxed_in": "r²SCAN+rVV10", "starting_structure": "a guess, made by putting other elements into another crystal's structure, with its cell estimated from like compounds, by learned potentials and a fit to DFT's volumes"}, "ground_state": {"method": "r²SCAN+rVV10", "program": "dft", "energy_above_hull_meV_per_atom": 0, "magnetic_order": "antiferromagnetic"}, "notes_on_the_results": {"notes": ["Spin–orbit coupling takes much of r²SCAN+rVV10's gap, so this spectrum, which lacks it, may be far from the real one.", "Every transition is moved up by 0.21 eV, which makes the least direct gap 1.60 eV, as in HSE06. That is also its band gap.", "The transition across r²SCAN+rVV10's least direct gap is weak: its Kane energy 2|p|²/m is 0.75 eV, as a mean over polarisations (1.1 across c and 0.08 along c). That is summed over the 2 transitions within about 0.03 eV of the lowest. The first transition at that point whose mean Kane energy is 1 eV or more lies 0.82 eV higher.", "Some polarisation reaches 1 per μm at 1.63 eV, and at 2.11 eV all of them do, a spread of 0.48 eV. By axis, it is first reached at 1.68 eV across c and 2.01 eV along c.", "Up to 9 eV, the mean ε₂, smoothed by 0.1 eV, has peaks of 12 at 3.0 eV and 11 at 5.1 eV.", "Light of 589 nm lies above the direct gap, so the index there is the real part of a complex one, which we haven't tested and which can change fast with the wavelength. The mean index rises by 0.6870 from 656 to 486 nm, for an Abbe number of 3.7, which doesn't count, since the crystal absorbs at or near those wavelengths.", "Sunlight (AM1.5G) offers 25.4 mA/cm² above the band gap of 1.60 eV, of which a film 500 nm thick on a mirror, with no reflection at its front, absorbs 22.2. With only the radiative loss of a perfect absorber with that gap, a film's efficiency would be 26.6%.", "The order of its spins splits polarisations that the given structure makes alike, so the spread of the onsets is unsure, and the birefringence may owe something to that order."]}, "run_times": {"this_property": ["HSE06 single point with band energies (8 atoms, 45 k-points, bands at 8 k-points, spin-polarised): 7.3 min on 16 vCPUs (Intel Xeon).", "PBEsol+U single point (8 atoms, 12 k-points, spin-polarised): 3 s on 4 vCPUs (AMD EPYC).", "HSE06 single point (8 atoms, 45 k-points, spin-polarised): 3.1 min on 16 vCPUs (Intel Xeon).", "r²SCAN+rVV10 single point with independent-particle optics, 2 runs (8 atoms, 128 k-points, spin-polarised): 18 s (1 k-point for the optics, 38 empty bands) and 35 min (72 empty bands, k·p interpolation between the k-points) on 16 vCPUs.", "Together these used 12 vCPU-hours."]}}